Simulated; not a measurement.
{"formula": "AgPb(SeO3)2", "space_group": "C2/c", "property": "orbital make-up of the electronic states", "method": {"name": "r²SCAN, with Löwdin's projections of the states", "program": "our DFT code", "known_error": "In our tests on 61 crystals, our DFT code and VASP agreed within 0.05 eV on a centre and 1 point on a share nine times in ten, but another choice of orbitals often changes a share by 10 to 60% of itself, and typically moves a centre by 0.1 eV, or by 0.3 for an early metal's d and 0.7 for a metal's p."}, "notes": ["Our DFT code projects the states on free atoms' orbitals, made orthogonal by Löwdin's method, and our own script averages over energy, so counts and shares are approximate.", "A shell's centre is the mean energy of the middle 80% of its filled states, over all its element's atoms, and its marks are the means around their 10% and 90% points. Its count includes its share of the bonds, so a formally empty shell has one too.", "What a shell has below the lowest energy that is counted, as in the 2s bands of N, O and F, is left out, so its count can be short.", "Energies are from the valence-band top, and states are counted down to −12 eV, or −17 for Pb 6s. A shell may have gaps between its marks, so its centre is a mean and needn't be a level. Weight in a distant band can pull a mark far out, and the centre too.", "The shares of the highest filled and the lowest empty state are means over any states that are degenerate with them. Those within 0.3 eV can differ, since a flatter band nearby can outweigh that state.", "The rest of the states lies in shells that aren't named, such as most elements' outer s, or in no orbital, as between the atoms. Most metals' empty p shells aren't projected on, so their neighbours' counts and shares take in part of that weight.", "These states are calculated without spin–orbit coupling, which would split Pb 6p and Se 4p.", "The remaining notes are on the crystal's structure and ground state.", "r²SCAN can choose the wrong magnetic order, or give one to a crystal that really has none."], "caution": "The crystal's structure or ground state is in some doubt; see the notes after the results.", "structure": {"cell": {"a": 8.48, "b": 11.212, "c": 7.493, "beta": 113.18}, "sites": [["Ag", "4e", 0, 0.0902, 0.25], ["Pb", "4e", 0, 0.7214, 0.25], ["Se", "8f", 0.2077, 0.4213, 0.2956], ["O", "8f", 0.0849, 0.1191, 0.5562], ["O", "8f", 0.1911, 0.3335, 0.1078], ["O", "8f", 0.2364, 0.4377, 0.724]], "relaxed_in": "r²SCAN", "starting_structure": "a calculated one from the Alexandria database"}, "values": {"filled_shells": {"Ag 4d": {"electrons_per_atom": 9.4, "centre_eV": -3.1, "lower_mark_eV": -5.1, "upper_mark_eV": -1.4}, "Pb 6s": {"electrons_per_atom": 1.9, "centre_eV": -5.58, "lower_mark_eV": -7.6, "upper_mark_eV": -0.9}, "Pb 6p": {"electrons_per_atom": 0.9, "centre_eV": -3.69, "lower_mark_eV": -6.9, "upper_mark_eV": -1.5}, "Se 4p": {"electrons_per_atom": 2.1, "centre_eV": -5.26, "lower_mark_eV": -7.2, "upper_mark_eV": -1.8}, "O 2p": {"electrons_per_atom": 4.9, "centre_eV": -3.22, "lower_mark_eV": -6.7, "upper_mark_eV": -1.0}}, "shares_within_0.3_eV_of_the_valence_band_top_percent": {"O 2p": 57, "Ag 4d": 27, "Se 4p": 4, "Pb 6s": 4, "Pb 6p": 2, "the rest": 6}, "shares_within_0.3_eV_of_the_conduction_band_bottom_percent": {"O 2p": 47, "Ag 4d": 41, "Se 4p": 3, "Pb 6s": 2, "Pb 6p": 2, "the rest": 6}, "shares_of_the_highest_filled_state_percent": {"O 2p": 60, "Ag 4d": 24, "Pb 6s": 6, "Se 4p": 3, "Pb 6p": 1, "the rest": 6}, "shares_of_the_lowest_empty_state_percent": {"O 2p": 45, "Ag 4d": 41, "Se 4p": 3, "Pb 6p": 3, "Pb 6s": 2, "the rest": 7}}, "ground_state": {"method": "r²SCAN", "program": "our DFT code", "energy_above_hull_meV_per_atom": 58, "magnetic_order": "antiferromagnetic"}, "notes_on_the_results": {"notes": ["The remaining notes are on the crystal's structure and ground state.", "The ground state's band edges weren't searched for again with spin–orbit coupling, so its gap with that may be too wide.", "Without a U, the gap in r²SCAN of a compound with moments on an open d shell can be several times too narrow."]}, "run_times": {"this_property": ["Our DFT code, r²SCAN single point with density of states (40 atoms, 60 k-points, 280-point k-mesh for the density of states, spin-polarised): 4.7 min on 16 vCPUs (Intel Xeon)."]}}